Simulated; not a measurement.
{"formula": "Pb0.5La0.5S", "space_group": "Fm-3m", "property": "random alloy", "of": {"alloy": "Pb1-xLaxS", "x": 0.5}, "method": {"name": "r²SCAN+rVV10 on a special quasirandom cell of 60 atoms, at 0 K and without the entropy of mixing", "program": "The DFT code, and icet 4.0 for the arrangement", "known_error": "We have no test on such alloys, and in our tests on eight alloys of two metals, the mixing energy missed the measured or fitted one by 17 meV per atom on average, and by 48 in Cu–Au."}, "notes": ["Pb and La differ by an odd number of valence electrons. The cell has no spin and no defect to compensate that, where a real alloy may trap or compensate its carriers.", "Neither end member was found to have moments, and the cell was calculated without spin.", "The distances are means over each shared site's 6 nearest atoms.", "The formation energy is relative to double hcp La, fcc Pb and orthorhombic S₈.", "Our list of phases has no other structure of this formula, so none was compared."], "values": {"mixing_energy_meV_per_atom": 54.5, "interaction_parameter_eV_per_shared_site": 0.436, "formation_energy_eV_per_atom": -1.514, "density_g_per_cm3": 6.36, "volume_Å3_per_atom": 26.79, "volume_above_vegards_law_percent": 4.2, "mean_nearest_neighbour_distances_Å": {"Pb–S": 3.08, "La–S": 2.96}}, "structure": {"cell": {"a": 5.986}, "sites": [[{"Pb": 0.5, "La": 0.5}, "4a", 0, 0, 0], ["S", "4b", 0.5, 0.5, 0.5]], "relaxed_in": "r²SCAN+rVV10", "starting_structure": "one between the relaxed PbS and LaS, both begun in the structure of PbS, which is a measured one from the Crystallography Open Database"}, "ground_state": {"method": "r²SCAN+rVV10", "program": "dft", "energy_above_hull_meV_per_atom": 240}, "notes_on_the_results": {"notes": ["The cell has no gap in r²SCAN+rVV10, so HSE06 wasn't run.", "Among measured and predicted phases the hull is of La2S3 (Pnma), PbS (Fm-3m) and Pb, and lies 186 meV per atom below the end members in this structure, from which the mixing energy is taken.", "The mixing energy takes the end members on the cell's own k-points, and would be 54.9 meV per atom with them on their usual meshes. In our tests on small cells of metals, the k-points left errors of up to 4 meV per atom in the mixing energy.", "The structure is the supercell's average, in PbS's symmetry, and the atoms lie up to 0.80 Å from its sites. A learned potential took the relaxation's first steps, and DFT finished it."]}, "run_times": {"this_property": ["r²SCAN+rVV10 single point, 9 runs (2 atoms): from 1 s (10×10×10 k-mesh, light settings) to 20 s (1,920 k-points) on 4 vCPUs, summing to 73 s.", "r²SCAN+rVV10 single point (60 atoms, 64 k-points): 7.2 min on 16 vCPUs (AMD EPYC).", "r²SCAN+rVV10 relaxation, 7 runs (2 atoms): from 3 s (9×9×9 k-mesh, 2 steps) to 54 s (7×7×7 k-mesh, spin-polarised, 8 steps) on 4 vCPUs, summing to 2.1 min.", "r²SCAN+rVV10 relaxation (60 atoms, 36 k-points, 6 steps): 23 min on 16 vCPUs (AMD EPYC).", "r²SCAN+rVV10 single point with band energies, 3 runs (2 atoms): from 2 s (432 k-points, bands at 97 k-points) to 2 s (1,024 k-points, bands at 145 k-points) on 4 vCPUs, summing to 6 s.", "r²SCAN+rVV10+SOC single point with band energies, 2 runs (2 atoms, 6×6×6 k-mesh): 8 s (bands at 7 k-points) and 18 s (with a search for the band edges over many further k-points) on 4 vCPUs (Intel Xeon).", "The learned potential PET-MAD, first guess at the structure, which DFT may not use (2 atoms): 8 s on 4 vCPUs (AMD EPYC).", "The learned potential PET-MAD, relaxations of the shaken end members, with the choice of their supercell (60 atoms): 22 s on 4 vCPUs (Intel Xeon).", "icet and the learned potential PET-MAD, search for a special quasirandom structure, and its relaxation to start DFT from (60 atoms): 39 s on 4 vCPUs (Intel Xeon).", "r²SCAN+rVV10 relaxation, unconverged, 2 runs (60 atoms, 36 k-points, 6 steps): 29 to 35 min each on 16 vCPUs.", "Together these used 25 vCPU-hours.", "Of these, the runs added for a random alloy's supercell (methods run: r²SCAN+rVV10, a learned potential) used 25 vCPU-hours.", "A calculation may also rest on runs that weren't added for it.", "Its runs, timed or not, include those on its pure end members."]}}